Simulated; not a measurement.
{"formula": "Ca3Cu2In9", "space_group": "Immm", "property": "electric field gradients and quadrupole couplings", "method": {"name": "r²SCAN", "program": "dft", "known_error": "In our tests on 74 crystals, 83 quadrupole couplings of various elements lay typically 10% from the measured ones, and within 25% four times in five, though small ones can be far off."}, "notes": ["The gradients are for atoms at rest. Vzz is the tensor's principal value of largest size. A coupling is the size of eQVzz/h, for the isotope's tabulated quadrupole moment Q (Stone, IAEA, INDC(NDS)-0833, 2021). A site's number counts its element's sites in the structure's order.", "Spin–orbit coupling is left out, which can move the gradients at and beside In. In our tests it moved some heavy elements' by next to nothing, and Bi's in Bi₂Se₃ by over half."], "values": {"sites": {"Ca1": {"Vzz_1e21_V_per_m2": 1.13, "asymmetry": 0.11, "isotope": "43Ca", "quadrupole_coupling_size_MHz": 1.12, "highest_NQR_line_MHz": 0.239}, "Ca2": {"Vzz_1e21_V_per_m2": 0.66, "asymmetry": 0.26, "isotope": "43Ca", "quadrupole_coupling_size_MHz": 0.652, "highest_NQR_line_MHz": 0.139}, "Cu": {"Vzz_1e21_V_per_m2": -0.8, "asymmetry": 0.11, "Vzz_axis": "along c", "isotope": "63Cu", "quadrupole_coupling_size_MHz": 4.28, "highest_NQR_line_MHz": 2.14}, "In1": {"Vzz_1e21_V_per_m2": -5.12, "asymmetry": 0.11, "isotope": "115In", "quadrupole_coupling_size_MHz": 95.5, "highest_NQR_line_MHz": 15.9}, "In2": {"Vzz_1e21_V_per_m2": 7.83, "asymmetry": 0.28, "isotope": "115In", "quadrupole_coupling_size_MHz": 146, "highest_NQR_line_MHz": 24.2}, "In3": {"Vzz_1e21_V_per_m2": 3.66, "asymmetry": 0.35, "isotope": "115In", "quadrupole_coupling_size_MHz": 68.4, "highest_NQR_line_MHz": 11.3}}}, "structure": {"cell": {"a": 4.604, "b": 10.969, "c": 13.276}, "sites": [["Ca", "2a", 0, 0, 0], ["Ca", "4i", 0, 0, 0.3097], ["Cu", "4h", 0, 0.1961, 0.5], ["In", "2d", 0.5, 0, 0.5], ["In", "8l", 0, 0.2871, 0.1333], ["In", "8l", 0, 0.3689, 0.35]], "relaxed_in": "r²SCAN", "starting_structure": "a calculated one from the Alexandria database"}, "ground_state": {"method": "r²SCAN", "program": "dft", "energy_above_hull_meV_per_atom": 71, "magnetic_order": "none"}, "notes_on_the_results": {"notes": ["By Löwdin's projections, Cu's d orbitals hold 9.77 electrons, and dxy + dx²−y² − (dxz + dyz)/2 − dz² is +0.01, with z along the axis of Vzz. These counts move charge from anions to cations, so they compare only between sites with like neighbours, and to about 0.03 electron. A positive imbalance makes Vzz more positive, but uneven p orbitals, which aren't counted, often outweigh it.", "At Ca1, Ca2, In1, In2 and In3, a coarser mesh of k-points may change the gradient by up to a quarter, or by 0.04 × 10²¹ V/m² where it is small."]}, "run_times": {"this_property": ["r²SCAN single point with electric field gradients, 2 runs (14 atoms): 14 s (288 k-points) and 18 s (576 k-points) on 16 vCPUs (Intel Xeon).", "r²SCAN single point (14 atoms, 288 k-points): 28 s on 16 vCPUs (Intel Xeon).", "Together these used 16 vCPU-minutes."]}}